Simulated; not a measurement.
{"formula": "MgGaIO6", "space_group": "P-31c", "property": "electric field gradients and quadrupole couplings", "method": {"name": "r²SCAN", "program": "dft", "known_error": "In our tests on 74 crystals, 83 quadrupole couplings of various elements lay typically 10% from the measured ones, and within 25% four times in five, though small ones can be far off."}, "notes": ["The gradients are for atoms at rest. Vzz is the tensor's principal value of largest size. A coupling is the size of eQVzz/h, for the isotope's tabulated quadrupole moment Q (Stone, IAEA, INDC(NDS)-0833, 2021).", "Spin–orbit coupling is left out, which can move the gradients at and beside I. In our tests it moved some heavy elements' by next to nothing, and Bi's in Bi₂Se₃ by over half.", "The remaining notes are on the crystal's structure and ground state.", "The gap in r²SCAN is typically 20 to 30% too narrow, by our tests."], "values": {"sites": {"Mg": {"Vzz_1e21_V_per_m2": -0.059, "asymmetry": 0.0, "isotope": "25Mg", "quadrupole_coupling_size_MHz": 0.284, "highest_NQR_line_MHz": 0.085}, "Ga": {"Vzz_1e21_V_per_m2": 2.63, "asymmetry": 0.0, "isotope": "69Ga", "quadrupole_coupling_size_MHz": 10.9, "highest_NQR_line_MHz": 5.44}, "I": {"Vzz_1e21_V_per_m2": 1.8, "asymmetry": 0.0, "Vzz_axis": "along c", "isotope": "127I", "quadrupole_coupling_size_MHz": 29.9, "highest_NQR_line_MHz": 8.96}, "O": {"Vzz_1e21_V_per_m2": 13.6, "asymmetry": 0.7, "isotope": "17O", "quadrupole_coupling_size_MHz": 8.44, "highest_NQR_line_MHz": 2.35}}}, "structure": {"cell": {"a": 5.01, "c": 9.053}, "sites": [["Mg", "2b", 0, 0, 0], ["Ga", "2c", "1/3", "2/3", 0.25], ["I", "2d", "2/3", "1/3", 0.25], ["O", "12i", 0.0144, 0.362, 0.6344]], "relaxed_in": "r²SCAN", "starting_structure": "a calculated one from the Alexandria database"}, "ground_state": {"method": "r²SCAN", "program": "dft", "energy_above_hull_meV_per_atom": 0, "magnetic_order": "none"}, "notes_on_the_results": {"notes": ["By Löwdin's projections, I's p orbital along the axis of Vzz holds 0.83 electrons, and the two across it 0.82 each on average. These counts move charge from anions to cations, so they compare only between sites with like neighbours, and to about 0.03 electron. In our tests an imbalance of under 0.2 electron followed the gradient poorly."]}, "run_times": {"this_property": ["r²SCAN single point with electric field gradients (18 atoms, 256 k-points): 18 s on 4 vCPUs (Intel Xeon).", "r²SCAN single point (18 atoms, 256 k-points): 19 s on 4 vCPUs (Intel Xeon).", "Together these used 2.5 vCPU-minutes."]}}